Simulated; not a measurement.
{"step": "CF3C(O)CC(CF3)O* → CF2C(O)CC(CF3)O* + F*", "face": "η₂-CuAl(001)", "about": "Part of a network of reactions for the thermal atomic layer deposition of CuAl on itself. The slab was cut from the crystal at rev-vdW-DF2's lattice (a = 12.064, b = 4.085, c = 6.914 Å), and is 11.3 Å thick, with its lowest 70% of atoms held and Al and Cu outermost. That cell is monoclinic, with β = 124.9°. In rev-vdW-DF2 it had the lowest surface energy of 43 endings of 6 low-index faces that aren't polar, each in its smallest cell, at chemical potentials midway between those of the film's equilibria with its two neighbouring solids. In rev-vdW-DF2's tests of this slab with Cl, CO and an adatom, a finer k-mesh than the energies' moved an energy of adsorption by up to 0.02 eV (1.6%), a wider cell (where the site was the same) by 0.01 eV (1.1%), and more held layers by 0.05 eV (3.6%), where the percentages are of those energies' mean size. The film is taken to be this form of the crystal, though it may grow in another, or be amorphous.", "method": "Plane-wave PAW DFT in our DFT code. rev-vdW-DF2 made the structures and vibrations, from starts that learned potentials proposed, and r²SCAN+rVV10, optB88-vdW and RPBE are single points on those structures. optB88-vdW is close kin to rev-vdW-DF2, so their agreement shows little, and RPBE has no dispersion, so it binds large fragments too weakly. A star marks what is adsorbed. Each fragment is alone in its cell on a clean face, where a film that grows is crowded and rough. Energies are electronic, with no zero-point energy unless they say so. The slab is Al72Cu66, with its lowest 96 atoms held, in a cell of 1.48 nm² by 30 Å, with a dipole correction. Its k-mesh is 2×2 shifted for structures and 3×3 shifted for energies, which are extrapolated from a Gaussian smearing of 0.2 eV. Each energy had a search for lower electronic states. rev-vdW-DF2's also tested for a magnet, and the other methods have spin only where it found one. Wavenumbers are with the slab held still, so by the reduced mass the stretch of a bond to one of its atoms is too low, by up to about half where that atom is much the lighter. Reactants and products are each at their lowest found, and apart, from runs that aren't among those timed here. Atoms count as bonded within 1.22 times the sum of their covalent radii plus 0.1 Å, and hollows of different stacking aren't told apart.", "search": "The learned potential PET-MAD began 18 scans and 40 guesses with the bonds half made, and refined the lowest, which it also tried at 24 other places. Another learned potential climbed from 32 copies of the lowest tops. DFT tried 3 of the lowest paths, and a lower one may exist. Moves between sites and conformers are taken to be faster than the step. One calculator jumped between all these structures, which is the likely cause of any warning on its trajectory's energy.", "known_errors": ["Against 15 barriers of small molecules on Ru, Rh, Ir and NiAl, derived from measurements (three are those of functionals that match molecular beams, one of them RPBE), the mean absolute error was 0.41 eV (46% of the mean size) in rev-vdW-DF2, 0.50 (55%) in r²SCAN+rVV10, 0.35 (39%) in optB88-vdW and 0.16 (18%) in RPBE. On average rev-vdW-DF2 put the 7 from the gas 0.56 eV (77%) too low, the 5 splittings on the surface 0.29 eV (31%) too low and the 3 recombinations 0.28 eV (22%) too high. In rev-vdW-DF2, 29 differences between them of over 0.2 eV (0.87 on average) were 58% off, and 86% had the right sign. So rev-vdW-DF2 missed our pass mark (0.2 eV and 25%, with differences under 50% off and 85% right in sign). RPBE met it. Trends between faces are barely tested. No measured case had a halogen, a precursor or a large ligand, or was on Mo or a silicide.", "A random 162 steps were searched again on PET-MAD alone, about three times as hard and from another seed. In rev-vdW-DF2 its top was over 0.1 eV lower (about 14% of a typical barrier) in 24, and that much higher in 11. Only 10 of the lower ones were converged saddles that lead to the products, and those were at most 0.5 eV lower.", "As a test of the program alone, VASP made r²SCAN+rVV10 single points on the same structures for 1099 steps of smaller fragments without spin. Its barriers differed from our DFT code's by a mean 0.004 eV (0.6% of their mean size), and by at most 0.03."], "outcome": "The top is a saddle that was converged on DFT's forces, with a negative curvature along its mode. DFT relaxations from its two sides gave the structures before and after it. Those could stop at 0.05 eV/Å, so either may be a shelf and no true minimum.", "top_above_the_reactants_eV": {"rev-vdW-DF2": 0.2, "r²SCAN+rVV10": 0.21, "optB88-vdW": 0.17, "RPBE": 0.38, "range": "0.21 eV, 88% of their mean size (0.04 eV without RPBE)"}, "reaction_energy_eV": {"rev-vdW-DF2": -1.92, "r²SCAN+rVV10": -1.93, "optB88-vdW": -2.02, "RPBE": -1.73, "range": "0.29 eV, 15% of their mean size (0.10 eV without RPBE)", "signs": "agree"}, "rates": {"about": "By transition-state theory, at kT/h over the highest in free energy of the top and the two sides, with no tunnelling, diffusion or count of equivalent paths. Where two fragments meet, a constant is per site, and is to be multiplied by both coverages. The adsorbate's atoms vibrate harmonically on a rigid slab, with imaginary modes and those under 50 cm⁻¹ raised to that, which understates the entropy of what is loosely bound.", "°C": [200, 300, 400], "forward": {"rev-vdW-DF2_zero_point_change_to_the_top_eV": -0.06, "rev-vdW-DF2_prefactor_over_the_top_at_300_°C_per_s": "2.1e+12", "log10_rate_constant_per_s": {"rev-vdW-DF2": [10.7, 11.0, 11.3], "r²SCAN+rVV10": [10.6, 11.0, 11.2], "optB88-vdW": [11.1, 11.4, 11.5], "RPBE": [8.8, 9.4, 9.9], "range": [2.3, 2.0, 1.6], "range_without_RPBE": [0.5, 0.4, 0.3]}}, "backward": {"rev-vdW-DF2_zero_point_change_to_the_top_eV": 0.01, "rev-vdW-DF2_prefactor_over_the_top_at_300_°C_per_s": "2.7e+12", "log10_rate_constant_per_s": {"rev-vdW-DF2": [-10.3, -6.4, -3.6], "r²SCAN+rVV10": [-10.5, -6.5, -3.7], "optB88-vdW": [-11.0, -6.9, -4.0], "RPBE": [-10.3, -6.3, -3.5], "range": [0.7, 0.6, 0.5], "range_without_RPBE": [0.7, 0.5, 0.4]}}}, "in_rev-vdW-DF2": {"apart": {"CF3C(O)CC(CF3)O*": "O to 1 Al (×2); C to 1 Al", "F*": "F to 1 Al", "CF2C(O)CC(CF3)O*": "O to 1 Al (×2); C to 1 Al and 1 Cu; C to 1 Al"}, "along_the_path": {"before": {"eV_against_the_top_on_the_structures_mesh": -0.18, "parting_C6–F7_Å": 1.36, "bonded": "O to 1 Al (×2); C to 1 Al"}, "top": {"eV_against_the_top_on_the_structures_mesh": 0.0, "parting_C6–F7_Å": 1.54, "bonded": "O to 1 Al (×2); C to 1 Al; F to 1 Al"}, "after": {"eV_against_the_top_on_the_structures_mesh": -1.51, "parting_C6–F7_Å": 3.15, "bonded": "O to 1 Al (×2); C to 1 Al; F to 1 Al"}}, "at_the_top": {"bonds_to_the_slab_Å": {"O1–Al(s)": [1.81], "C3–Al(s)": [2.06], "O5–Al(s)": [1.84], "F7–Al(s)": [2.06]}, "own_bonds_Å": {"O1–C2": 1.32, "C2–C3": 1.37, "C3–C4": 1.42, "C4–O5": 1.31, "C4–C6": 1.49, "C6–F7": 1.54, "C6–F8": 1.32, "C6–F9": 1.33, "C2–C10": 1.53, "C10–F11": 1.35, "C10–F12": 1.35, "C10–F13": 1.36}, "bader_charge_e": -2.25, "bader_charges_e": {"O1": -1.34, "C2": 0.68, "C3": -0.54, "C4": 0.71, "O5": -1.29, "C6": 1.58, "F7": -0.68, "F8": -0.64, "F9": -0.61, "C10": 1.74, "F11": -0.63, "F12": -0.62, "F13": -0.63}, "work_function_eV": {"clean": 4.1, "with_it": 4.66}, "largest_move_of_a_slab_atom_Å": 0.42, "wavenumbers_cm-1": "207i 28 43 58 65 74 97 125 150 193 225 237 255 281 302 327 373 417 457 477 498 501 568 606 642 669 676 703 766 862 1044 1069 1109 1145 1179 1212 1250 1365 1524", "structure_Å": "O1 0.00 0.00 1.87; C2 -0.62 1.02 2.44; C3 -1.73 1.67 1.98; C4 -1.99 3.03 2.26; O5 -1.18 3.99 1.88; C6 -3.22 3.58 2.92; F7 -3.77 4.74 2.07; F8 -4.23 2.74 3.08; F9 -2.97 4.21 4.06; C10 0.08 1.42 3.74; F11 -0.60 2.35 4.45; F12 0.26 0.35 4.54; F13 1.31 1.94 3.47; Al(s) 0.74 0.12 0.22; Al(s) -2.64 1.14 0.20; Al(s) -0.45 4.02 0.20; Al(s) -4.04 4.91 0.04"}}, "notes": ["Whatever has over nine atoms other than H is in a wider cell than the rest. Each energy is taken against its own cell's clean slab."], "run_times": ["a search for a fragment's poses with the learned potential PET-MAD (151 atoms): 1,558 s on 16 vCPUs (AMD EPYC).", "a search for a step's saddles with the learned potential PET-MAD (151 atoms): 1,813 s on 16 vCPUs (Intel Xeon).", "rev-vdW-DF2 search for a saddle and its ends in our DFT code, with the learned potential PET-MAD choosing the steps (151 atoms): 2,927 s on 16 vCPUs (Intel Xeon).", "rev-vdW-DF2 relaxation of a slab in our DFT code (138 atoms): 83 s on 16 vCPUs (AMD EPYC).", "rev-vdW-DF2 single point on a slab in our DFT code, with a search for lower electronic states, 3 runs (138 to 151 atoms): 58 to 1,091 s each on 16 vCPUs (AMD EPYC, Intel Xeon).", "r²SCAN+rVV10 single point on a slab in our DFT code, with a search for lower electronic states, 2 runs (138 to 151 atoms): 311 to 365 s each on 16 vCPUs (AMD EPYC).", "optB88-vdW single point on a slab in our DFT code, with a search for lower electronic states, 2 runs (138 to 151 atoms): 142 to 238 s each on 16 vCPUs (AMD EPYC, Intel Xeon).", "RPBE single point on a slab in our DFT code, with a search for lower electronic states, 2 runs (138 to 151 atoms): 98 to 166 s each on 16 vCPUs (AMD EPYC, Intel Xeon).", "searches for saddles and their ends with a learned potential, and not DFT (151 atoms): 27 s on one shared H100.", "rev-vdW-DF2 force constants of an adsorbate by finite differences in our DFT code, 3 runs (151 atoms): 1,855 to 1,978 s each on 16 vCPUs (Intel Xeon)."]}